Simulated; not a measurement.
{"formula": "Bi6TeO12", "space_group": "R-3", "property": "point defect", "of": {"defect": "interstitial H"}, "method": {"name": "HSE06 supercell at one k-point, with the atoms held where r²SCAN+rVV10 left them after a search in PBEsol, and corrected for its size", "program": "VASP 6.6.1, with our DFT code for the band gap and the permittivities, and pydefect 0.10.1 for the correction", "known_error": "This sort of defect wasn't checked systematically, but donors' levels deeper than 0.1 eV were 0.3 eV from measured ones on average, and anion vacancies' 0.5 eV."}, "notes": ["Charges from +1 to −1 were calculated, in a supercell of 76 atoms whose images lie 10.4 Å apart. There, at one mean-value k-point, away from Γ, VASP relaxed twelve defect structures with PBEsol, and then, with r²SCAN+rVV10, the best at each charge that the defect held. A relaxation stops, often at its first step in the second functional, once it is predicted to gain under 4 meV more in the first or 8 meV in the second, and that gain is counted. One that runs out of steps may have up to 50 meV left. The size correction (after Kumagai and Oba) uses a static permittivity of 21 to 40 by axis.", "Only its likeliest places were calculated, so a lower one may have been missed. Only the nearest neighbours are listed, so longer bonds may be left out.", "In such a compound of Bi, HSE06's gap may be too wide as well as too narrow, and the levels' depths err with it.", "The remaining notes are on the crystal's structure and ground state.", "Without spin–orbit coupling, a wide gap in r²SCAN+rVV10 of an oxide of Bi is typically within about 10% of the measured edge of absorption.", "With spin–orbit coupling a gap in r²SCAN+rVV10 is usually too narrow, so it needn't be nearer the real one than the gap without."], "caution": "Some of these results are doubtful; see the notes after them.", "values": {"host_band_gap_eV": 3.52, "stable_charges": null, "transition_levels": [{"charges": "+1/-1", "above_valence_band_eV": null, "below_conduction_band_eV": null}]}, "structure": {"cell": {"a": 10.41, "c": 9.317}, "sites": [["Bi", "18f", 0.0465, 0.2393, 0.6558], ["Te", "3a", 0, 0, 0], ["O", "18f", 0.0428, 0.172, 0.8845], ["O", "18f", 0.039, 0.2019, 0.3902]], "relaxed_in": "r²SCAN+rVV10", "starting_structure": "a calculated one from the Open Quantum Materials Database"}, "ground_state": {"method": "r²SCAN+rVV10", "program": "our DFT code", "energy_above_hull_meV_per_atom": 17, "magnetic_order": "none"}, "notes_on_the_results": {"notes": ["VASP then ran HSE06 on three of the defect's structures and on the perfect cell, with the atoms held. Those are the states that were stable in r²SCAN or might become so, and the hybrid hasn't tested any other charge. The valence-band top is the perfect cell's highest level, moved by r²SCAN's step from its k-point to the true top, and the gap of 3.5 eV is HSE06's by our DFT code. These values leave out spin–orbit coupling, which narrows the ground state's gap by 0.23 eV.", "As the Fermi level rises through the gap, the defect's charge seems to go from +1 to −1. (+1/−1) isn't settled: at a charge of 0, the search for a trapped electron found only one that has at most a quarter of its orbital on any one atom, and whose depth this method can't give. Such a carrier can still be a small polaron that one atom shares with its neighbours. By r²SCAN or r²SCAN+rVV10, with the self-interaction taken out, most that we examined had over two thirds of their orbital on seven atoms. Whatever that state's energy, the charges +1 and −1 cross 2.43 eV above the valence-band top and 1.10 eV below the conduction-band bottom, so the donor level is at least that deep. The charge of −1 may not be stable at all, since the state at a charge of 0 may lie lower.", "Counting from the valence-band top, the study from r²SCAN+rVV10's energies, in the same gap, has (+1/−1) unsettled at 2.36 eV.", "At a charge of +1, it has 1 O at 0.99 Å. At a charge of −1, it has 1 O at 1.00 Å.", "At a charge of −1, HSE06 leaves a force of 0.8 eV/Å, net of any in the perfect cell, on an atom, so that state might gain up to some tenths of an eV by relaxing.", "In r²SCAN+rVV10 the lowest state at a charge of −1 came from the proton's own structure, and lies 0.68 eV below the best from the other starting structures. From +1 to that state the H stays bonded to O, and one Te–O bond lengthens from 1.98 to 2.58 Å."]}, "run_times": {"this_property": ["Our DFT code, r²SCAN single point (19 atoms, 54 k-points): 9 s on 4 vCPUs (AMD EPYC).", "Our DFT code, r²SCAN single point (19 atoms, 144 k-points): 9 s on 16 vCPUs (AMD EPYC).", "Our DFT code, r²SCAN single point with band energies, 3 runs (19 atoms, 54 k-points): from 9 s (bands at 48 k-points) to 12 s (bands at 68 k-points) on 16 vCPUs (AMD EPYC), summing to 30 s.", "Our DFT code, r²SCAN single point with band energies (19 atoms, 80 k-points, bands at 4 k-points): 12 s on 4 vCPUs (AMD EPYC).", "Our DFT code, HSE06 single point with band energies (19 atoms, 54 k-points, bands at 3 k-points): 1.8 min on 16 vCPUs (AMD EPYC).", "Our DFT code, r²SCAN DFPT Γ-point phonons, permittivity and Born charges with their ground state (19 atoms, 54 k-points, further k-points of its own for the field's response): 49 s on 16 vCPUs (AMD EPYC).", "pydefect, finite-size charge corrections, 25 runs: 2 to 3 s each on 4 vCPUs, summing to 64 s.", "Its runs, timed or not, include those on the perfect crystal, and the semilocal search for the defect's structures."]}}